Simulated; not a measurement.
{"formula": "Bi2O3", "space_group": "Pccn", "property": "point defect", "of": {"defect": "interstitial H"}, "method": {"name": "r²SCAN supercell at one k-point, searched from several starting structures in PBEsol, corrected for its size, and set against HSE06's band edges", "program": "VASP 6.6.1, with our DFT code for the band edges and the permittivity, and pydefect 0.10.1 for the correction", "known_error": "Hydrogen's levels were 0.07 eV from measured ones on average in eight semiconductors, though in wide gaps it came out deep where a shallow state is also seen; formation energies were 0.5 eV off for Schottky and Frenkel pairs, nearly all in halides, and a like calculation of neutral oxygen vacancies was 0.8 eV off."}, "notes": ["Charges from +1 to −1 were calculated, in a supercell of 80 atoms whose images lie 11.2 Å apart. There, at one mean-value k-point, away from Γ, VASP relaxed 14 defect structures with PBEsol, and then, with r²SCAN, the best at each charge that the defect held. A relaxation stops, often at its first step in the second functional, once it is predicted to gain under 4 meV more in the first or 8 meV in the second, and that gain is counted. One that runs out of steps may have up to 50 meV left. The size correction (after Kumagai and Oba) uses a static permittivity of 15 to 63 by axis.", "Only its likeliest places were calculated, so a lower one may have been missed. Only the nearest neighbours are listed, so longer bonds may be left out. In such a compound of Bi, HSE06's gap may be too wide as well as too narrow, and the levels' depths err with it. The edges' error also passes into the formation energies of charged states, and of those with a shallow or localised carrier."], "caution": "Some of these results are doubtful; see the notes after them.", "values": {"host_band_gap_eV": 3.27, "stable_charges": [1, -1], "transition_levels": [{"charges": "+1/-1", "above_valence_band_eV": 2.73, "below_conduction_band_eV": 0.54}], "formation_energy_with_fermi_level_at_valence_band_top_eV": {"+1": -1.42, "-1": 4.05}, "formation_energy_with_fermi_level_in_mid_gap_eV": 0.22, "growth_for_these_energies": {"favours_the_defect": "most", "chemical_potentials_from_elements_at_0_K_eV": {"H": -0.71}, "in_equilibrium_with": ["H₂ gas at 1000 K and 1 bar"]}}, "structure": {"cell": {"a": 5.118, "b": 12.689, "c": 5.602}, "sites": [["Bi", "8e", 0.0418, 0.1261, 0.1823], ["O", "4c", 0.25, 0.25, 0.4902], ["O", "8e", 0.1256, 0.0575, 0.8343]], "relaxed_in": "r²SCAN", "starting_structure": "a measured one from the Crystallography Open Database"}, "ground_state": {"method": "r²SCAN", "program": "our DFT code", "energy_above_hull_meV_per_atom": 0, "magnetic_order": "none"}, "notes_on_the_results": {"notes": ["Aligned by the mean electrostatic potential, HSE06's valence-band top lies 0.44 eV below r²SCAN's, and its conduction-band bottom 0.17 eV above r²SCAN's, whose gap is 2.67 eV with the supercell's settings. These values leave out spin–orbit coupling, which narrows the ground state's gap by 0.09 eV. Unless it is said below, a deep level stays put while those edges move, so its depth changes by that edge's shift.", "The level (+1/−1) takes more than one electron at once (negative U), and there the charge 0 lies 0.23 eV higher with its electron self-trapped (and its self-interaction taken out).", "At a charge of +1, it has 1 O at 1.01 Å. At a charge of −1, it has 4 Bi at 2.35 to 2.69 Å and 2 O at 2.74 Å.", "The following capture's numbers are only for information, and aren't settled, since one of its two states is never stable. At a charge of 0 the defect can capture a hole from the valence-band top, which frees 2.97 eV. The atoms then move, by 4.1 amu^½ Å in mass-weighted distance, and give 0.97 eV to phonons, so the emission peaks at 2.00 eV. Of that relaxation, 0.23 eV is the correction for the cell's size, mostly for the ions' polarisation beyond it. The motion and its forces are only those within the cell. By the forces that set off that motion, the phonons' mean energy is 42 meV, and so the Huang–Rhys factor is 23. That makes the band 0.48 eV wide at half its height in the cold, and 0.58 eV at 300 K. The two states' parabolas cross 1.0 eV up, which is the classical barrier to capture without light. Any error in HSE06's gap passes into these energies. This capture is at the level (+1/0), 2.97 eV above the valence-band top and 0.30 eV below the conduction-band bottom. That isn't among the levels above, since the state at a charge of 0 misses being stable by 0.23 eV where it comes nearest. In that state the electron traps itself. 48% of its orbital is on one Bi, with 7% on one O nearby. The Bi's 4 bonds to O, of 2.12 to 2.39 Å, lengthen by between 0.02 and 0.45 Å. The Bi moves 0.23 Å relative to those neighbours.", "With the Fermi level at the valence-band top, the formation energy is 1.55 eV at a charge of 0. By these runs that charge is never stable.", "H₂ is taken as no richer than at 1000 K and 1 bar, and all else is at 0 K. Steam and hydrogen's other gaseous compounds are counted only as solids at 0 K, so in a crystal that hydrogen reduces easily the true formation energy is higher. With the Fermi level less than 1.42 eV above the valence-band top its energy is below zero, so it would form until it had pushed the Fermi level back.", "Another form of this crystal is 3 meV per atom lower, so this one may be unstable to a distortion that this supercell can't hold.", "The remaining notes are on the crystal's structure and ground state.", "Without spin–orbit coupling, a wide gap in r²SCAN of an oxide of Bi is typically within about 10% of the measured edge of absorption."]}, "run_times": {"this_property": ["Our DFT code, r²SCAN single point (20 atoms, 24 k-points): 14 s on 4 vCPUs (AMD EPYC).", "Our DFT code, HSE06 single point (20 atoms, 24 k-points): 51 s on 16 vCPUs (AMD EPYC).", "Our DFT code, r²SCAN single point with band energies (20 atoms, 64 k-points, bands at 4 k-points): 18 s on 4 vCPUs (AMD EPYC).", "Our DFT code, r²SCAN DFPT Γ-point phonons, permittivity and Born charges with their ground state (20 atoms, 48 k-points, further k-points of its own for the field's response): 1.7 min on 16 vCPUs (AMD EPYC).", "Our DFT code, r²SCAN DFPT Γ-point phonons with their ground state (20 atoms, 168 k-points): 2.4 min on 16 vCPUs (AMD EPYC).", "pydefect, finite-size charge corrections, 19 runs: 2 s each on 4 vCPUs (Intel Xeon), summing to 38 s.", "Its runs, timed or not, include those on the perfect crystal, and any on an element, but not those behind its hull of competing phases."]}}